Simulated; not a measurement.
{"formula": "HoTi2Ga4", "space_group": "I4/mmm", "property": "surface energy and work function", "of": {"face": "(1 0 0)", "termination": "2 Ga, with HoTi2 at 1.30 Å beneath it as cut"}, "method": {"name": "r²SCAN on a slab", "program": "our DFT code", "known_error": "In our r²SCAN tests on four faces of Fe and Ni, work functions were 0.25 to 1.0 eV too low, and Fe's mean surface energy matched measurement; other magnets' are untested."}, "notes": ["Those differ slightly, which adds to the error of any difference between the runs, and can by itself fail a check.", "The slab was started in the crystal's magnetic order, and no other was tried at the face.", "The surface stress is rough: in our test on one face of a metal, it went from 0.8 to 1.9 N/m with the mesh and the thickness.", "The moments are sizes, for each element's outermost atoms, however deep those lie. Each is within a sphere whose radius is about 0.4 of its atom's shortest bond, so a change in that bond at the face changes the value by that alone.", "The cut breaks 21.7 Ti–Ga (2.78 Å), 10.9 Ga–Ga (2.96 Å), 10.9 Ho–Ga (2.87 Å) and 10.9 Ho–Ti (3.61 Å) bonds per nm², for the two new faces together.", "The slab is bare and stoichiometric. A learned potential (PET-OMat) chose its cut and starting positions, from which r²SCAN relaxed it. A reconstruction may have been missed, and no other thickness was tried.", "The remaining notes are on the crystal's structure and ground state.", "Ho is calculated as trivalent, with its 4f electrons held in the core, so their moment and levels are left out. Its PAW file is pslibrary's, regenerated with an added f projector that was set by agreement with VASP.", "r²SCAN can give a metal moments that are too large, or that the real one lacks, and can choose the wrong order."], "structure": {"cell": {"a": 6.659, "c": 5.534}, "sites": [["Ho", "2a", 0, 0, 0], ["Ti", "4d", 0, 0.5, 0.25], ["Ga", "8h", 0.3053, 0.3053, 0]], "relaxed_in": "r²SCAN", "starting_structure": "a calculated one from the Materials Project", "slab": {"atoms": 28, "thickness_A": 13.3, "surface_cell": {"a": 5.53, "b": 6.66, "gamma": 90.0}}}, "values": {"surface_energy_J_per_m2": 1.67, "work_function_eV": 4.55, "tensile_surface_stress_averaged_over_directions_N_per_m": 2.5, "outer_atoms_move_out_from_slab_middle_A": {"Ga": -0.04}, "moment_within_spheres_of_topmost_atoms_μB": {"Ti": 0.44}, "their_moment_within_spheres_in_the_crystal_μB": {"Ti": 0.75}}, "ground_state": {"method": "r²SCAN", "program": "our DFT code", "energy_above_hull_meV_per_atom": 13, "magnetic_order_without_4f_moments": "antiferromagnetic"}, "run_times": {"this_property": ["The learned potential PET-OMat, first guess at the structure, which DFT may not use (14 atoms): 11 s on 4 vCPUs (Intel Xeon).", "The learned potential PET-OMat, screening and relaxations of candidate slabs, 4 runs: from 50 s (at most 112 atoms, 1 face) to 2.2 min (at most 96 atoms, 11 faces) on 16 vCPUs, summing to 5.0 min.", "Our DFT code, r²SCAN relaxation in a fixed cell, 2 runs (42 atoms, spin-polarised, cell with vacuum): 99 s (30 k-points, 4 steps) and 2.5 min (28 k-points, 5 steps) on 16 vCPUs (AMD EPYC).", "Our DFT code, r²SCAN single point (42 atoms, 63 k-points, spin-polarised, cell with vacuum): 7.3 min on 16 vCPUs (AMD EPYC).", "Our DFT code, r²SCAN single point, 2 runs (14 atoms, spin-polarised): 59 s (840 k-points) and 96 s (1,008 k-points) on 16 vCPUs (AMD EPYC).", "Our DFT code, r²SCAN single point, 2 runs (42 atoms, spin-polarised, cell with vacuum): 9 s (60 k-points) and 12 s (63 k-points) on one H100 GPU.", "Our DFT code, r²SCAN relaxation in a fixed cell (42 atoms, 30 k-points, spin-polarised, cell with vacuum, 6 steps): 41 min on 16 vCPUs (AMD EPYC).", "Our DFT code, r²SCAN relaxation in a fixed cell (28 atoms, 42 k-points, spin-polarised, cell with vacuum, 5 steps): 1.9 min on 16 vCPUs (AMD EPYC).", "Our DFT code, r²SCAN single point, 2 runs (spin-polarised): 48 s (14 atoms, 900 k-points) and 2.5 min (28 atoms, 90 k-points, cell with vacuum) on 16 vCPUs (AMD EPYC).", "Together these used 17 vCPU-hours and 21 s of an H100.", "These runs were for 4 cuts of its faces together."]}}